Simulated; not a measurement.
{"formula": "LiCoO2", "space_group": "R-3m", "property": "the elastic constants, and the bulk, shear and Young's moduli", "method": {"name": "small strains, starting from the crystal as relaxed in MS2", "program": "VASP 6.6.1", "run_in": "MS2", "as_run": ["VASP strained the relaxed crystal, in MS2."], "by_quantity": ["bulk modulus: MS2, Hill's mean"], "in_general": "The cell is strained slightly along each independent direction, its atoms are relaxed, and the elastic constants are read from the stresses, in the ground state's own method and magnetic order. The moduli are Hill's means for a dense polycrystal at 0 K. They say how a perfect crystal gives at first, and nothing of when it yields or breaks. Our DFT code, VASP or ABINIT gives the forces and stresses, and our own scripts fit the constants to them. Outside our DFT code they also relax the atoms, and they correct VASP's stress for its cutoff."}, "notes": ["VASP strained the relaxed crystal, in MS2."], "structure": {"cell": {"a": 2.806, "c": 13.969}, "sites": [["Li", "3a", 0, 0, 0], ["Co", "3b", 0, 0, 0.5], ["O", "6c", 0, 0, 0.2401]], "relaxed_in": "MS2", "starting_structure": "a measured one from the Crystallography Open Database"}, "values": {"bulk_modulus_in_GPa": 163, "shear_modulus_in_GPa": 102, "Young's_modulus_in_GPa": 253}, "notes_on_the_results": {"notes": ["Elastic constants in GPa (atoms relaxed under strains of about 1%, x along a and y in the plane of a and b): C₁₁ = 395, C₁₂ = 108, C₁₃ = 68.2, C₃₃ = 241, C₄₄ = 68.0, C₁₄ = −3.8.", "A polycrystal, by Hill's mean: bulk modulus 163 GPa, shear modulus 102 GPa, Young's modulus 253 GPa, Poisson's ratio 0.24."]}, "run_times": {"this_calculation": ["The learned potential PET-OMat, finite-difference Hessian to precondition DFT's relaxation, 4 runs (4 atoms): 10 to 11 s each on 4 vCPUs (Intel Xeon), summing to 43 s.", "VASP, MS2 relaxation in a fixed cell for the elastic constants, 4 runs (4 atoms, 500 k-points, 3 steps): 88 s to 2.1 min each on 16 vCPUs (AMD EPYC), summing to 7.1 min.", "Together these used 1.9 vCPU-hours."]}}